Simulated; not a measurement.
{"formula": "Ca2Co12As7", "space_group": "P-6", "property": "relaxed structure and formation energy", "method": {"name": "r²SCAN", "program": "dft", "known_error": "On magnetic metals in our tests, it missed measured formation enthalpies by 0.08 eV per atom and volumes by 2% on average. Its competing phases and elements may have used any of our builds. Put on one zero, their energies agreed within 0.13 meV per atom in nine of ten, but about one magnetic run in fifty ended in another state."}, "notes": ["A learned potential took the relaxation's first steps, and DFT finished it. No distortion of lower symmetry was looked for, except any that an order of spins or orbitals brings, so the crystal may be unstable against one.", "The hull is built from a list of measured and predicted phases of these elements, in the same method. Most of those were relaxed by a learned potential and then loosely by DFT, which in a few left the potential's cell as it was.", "In our tests the cohesive energies of 22 transition metals missed by 0.4 eV per atom on average, and a compound carries its elements' errors in proportion.", "The states at the Fermi level are averaged over about 0.1 eV.", "A label such as Ca1 counts that element's sites, in the structure's order.", "Our list of phases has no other structure of this formula, so none was compared.", "r²SCAN puts the magnetic metals Cr, Fe and Co too low in energy beside many of their compounds, so one that has been made can seem unstable, most of all where that element is among its competing phases. In our tests, the formation energies of CoSb, Co₂P, Zr₂Co, HfCo₂, FeGe, FeSi and Cr₃Si lay about 0.1 to 0.2 eV per atom above measured ones, but those of Pt's alloys with Cr or Fe (CrPt₃, FePt, FePt₃ and Fe₃Pt) lay about as far below.", "r²SCAN can give a metal moments that are too large, or that the real one lacks, and can choose the wrong order."], "structure": {"cell": {"a": 9.273, "c": 3.754}, "sites": [["Ca", "1a", 0, 0, 0], ["Ca", "1d", "1/3", "2/3", 0.5], ["Co", "3j", 0.0915, 0.3871, 0], ["Co", "3j", 0.3899, 0.2123, 0], ["Co", "3k", 0.0476, 0.7605, 0.5], ["Co", "3k", 0.5529, 0.1295, 0.5], ["As", "1e", "2/3", "1/3", 0], ["As", "3j", 0.0797, 0.6315, 0], ["As", "3k", 0.2599, 0.0415, 0.5]], "relaxed_in": "r²SCAN", "before_relaxation": {"source": "a calculated one from the Alexandria database", "space_group": "P-6", "cell": {"a": 9.379, "c": 3.723}, "sites": [["Ca", "1a", 0, 0, 0], ["Ca", "1d", "1/3", "2/3", 0.5], ["Co", "3j", 0.0984, 0.3881, 0], ["Co", "3j", 0.3913, 0.2134, 0], ["Co", "3k", 0.0476, 0.7635, 0.5], ["Co", "3k", 0.5441, 0.1152, 0.5], ["As", "1e", "2/3", "1/3", 0], ["As", "3j", 0.0754, 0.625, 0], ["As", "3k", 0.2611, 0.0412, 0.5]]}}, "values": {"formation_energy_eV_per_atom": -0.3, "energy_above_hull_meV_per_atom": 44, "cohesive_energy_eV_per_atom": 4.16, "band_gap_eV": 0.0, "states_at_fermi_level_per_eV_per_atom": 0.26, "unenhanced_sommerfeld_coefficient_mJ_per_K2_per_mol_of_atoms": 0.61, "density_g_per_cm3": 7.79, "volume_Å3_per_atom": 13.31, "magnetic_order": "ferromagnetic", "kind_of_order_is_decided_in_this_method": true, "net_moment_μB_per_formula_unit": 8.13, "dimensions_of_bonding": 3, "is_polar": false, "nearest_neighbours_Å": {"Co–As": 2.23, "Ca–As": 2.9}, "neighbours": {"Ca1": "6 As at 2.92 Å [CaAs₆ trigonal prism; 3 more As at 3.84 Å]", "Ca2": "6 As at 2.90 Å [CaAs₆ trigonal prism]", "Co1 and Co3": "4 As at 2.32 to 2.38 Å and 5 Co at 2.50 to 2.92 Å [CoAs₄ tetrahedron, angles 105 to 113°]", "Co2": "4 As (1 at 2.23, 1 at 2.29 and 2 at 2.36 Å) and 7 Co at 2.50 to 2.75 Å [CoAs₄ tetrahedron, angles 98 to 114°]", "Co4": "5 As (1 at 2.41, 2 at 2.49 and 2 at 2.70 Å) and 9 Co at 2.71 to 2.92 Å", "As1": "9 Co (3 at 2.23 and 6 at 2.49 Å)", "As2": "7 Co (5 at 2.29 to 2.34 and 2 at 2.70 Å) and 2 Ca at 2.90 Å", "As3": "7 Co at 2.35 to 2.41 Å and 2 Ca at 2.92 Å"}, "shortest_distances_of_other_pairs_Å": {"Ca–Co": 3.08, "Ca–Ca": 3.75}, "lowest_mixture_of_other_formulas": [{"formula": "Co", "share_of_atoms": 0.452}, {"formula": "CoAs2", "space_group": "P2_1/c", "share_of_atoms": 0.357, "formation_energy_eV_per_atom": -0.277, "structure_is_from": "the Materials Project"}, {"formula": "CaAs", "space_group": "P-62m", "share_of_atoms": 0.191, "formation_energy_eV_per_atom": -1.288, "structure_is_from": "the Materials Project"}], "energy_above_that_mixture_meV_per_atom": 44}, "notes_on_the_results": {"notes": ["Through its 6 As, each Ca shares faces with 2 Ca, edges with 12 Co, and corners with 18 Co. Through their 4 As, Co1 and Co3 each share edges with 3 Ca and 5 Co, and corners with 2 Ca and 14 Co (Co–As–Co 105 to 146°). Through its 4 As, Co2 shares edges with 1 Ca and 7 Co, and corners with 4 Ca and 12 Co (Co–As–Co 105 to 146°). Through its 5 As, Co4 shares edges with 1 Ca and 11 Co, and corners with 4 Ca and 12 Co (Co–As–Co 107 to 142°).", "The formation energy is relative to fcc Ca, ferromagnetic fcc Co (lower in r²SCAN than its usual form) and black As (not its usual form).", "The relaxed crystal is itself among the listed phases, one built by analogy with a form of Ca₂Ni₁₂As₇."]}, "run_times": {"relaxation_and_ground_state": ["The learned potential PET-OMat, first guess at the structure, which DFT may not use (21 atoms): 8 s on 4 vCPUs (Intel Xeon).", "r²SCAN single point, 2 runs (21 atoms): 57 s (160 k-points, light settings) and 62 s (54 k-points, spin-polarised) on 4 vCPUs.", "r²SCAN single point, 13 runs (spin-polarised): from 22 s (21 atoms, 160 k-points, light settings) to 3.5 min (42 atoms, 80 k-points, light settings) on 16 vCPUs, summing to 17 min.", "r²SCAN relaxation, 2 runs (spin-polarised): 56 s (21 atoms, 160 k-points, 8 steps) and 7.1 min (42 atoms, 234 k-points, 4 steps) on 16 vCPUs.", "r²SCAN single point with band energies (21 atoms, 468 k-points, bands at 118 k-points, spin-polarised): 1.9 min on 16 vCPUs (AMD EPYC).", "Together these used 7.3 vCPU-hours."]}}